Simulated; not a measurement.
{"formula": "C9H9Cl2NO", "space_group": "P-1", "property": "spin–orbit splittings at the band edges", "method": {"name": "r²SCAN with spin–orbit coupling", "program": "dft", "known_error": "In our tests on 11 semiconductors with no atom heavier than tellurium, r²SCAN's split-off energies were typically 5% under the measured ones (in Carrier and Wei, arXiv:cond-mat/0403409), while its gaps are usually too narrow, and its spin splittings have had only one test against measurement (Sakano et al., arXiv:1205.3005)."}, "notes": ["The bands, and so the gap, were made self-consistent with spin–orbit coupling, with no atom moved.", "The crystal has an inversion, which with time reversal keeps every level twofold, so no band's spins are split.", "Coordinates of k are in the reciprocal axes of the conventional cell.", "The remaining notes are on the crystal's structure and ground state.", "In a crystal of molecules, the gap in r²SCAN+rVV10 was typically 35 to 45% narrower than by G₀W₀ in our tests."], "caution": "The crystal's structure or ground state is in some doubt; see the notes after the results.", "structure": {"cell": {"a": 6.762, "b": 7.48, "c": 10.297, "alpha": 84.16, "beta": 68.31, "gamma": 77.69}, "sites": [["C", "2i", 0.0554, 0.2796, 0.4635], ["C", "2i", 0.1622, 0.7543, 0.68], ["C", "2i", 0.1775, 0.5866, 0.7513], ["C", "2i", 0.1942, 0.9093, 0.7277], ["C", "2i", 0.2175, 0.5777, 0.8749], ["C", "2i", 0.2415, 0.3054, 0.3313], ["C", "2i", 0.2409, 0.9016, 0.8492], ["C", "2i", 0.2478, 0.7335, 0.9221], ["C", "2i", 0.2872, 0.0661, 0.8953], ["H", "2i", 0.1572, 0.4666, 0.7102], ["H", "2i", 0.1925, 0.0942, 1.0053], ["H", "2i", 0.1824, 1.038, 0.6695], ["H", "2i", 0.2563, 0.2216, 0.2465], ["H", "2i", 0.2191, 0.4491, 0.2979], ["H", "2i", 0.2277, 0.4506, 0.9345], ["H", "2i", 0.2515, 0.1856, 0.832], ["H", "2i", 0.3876, 0.2717, 0.357], ["H", "2i", 0.4579, 0.0454, 0.8838], ["O", "2i", 0.0591, 0.295, 0.5795], ["N", "2i", 0.1182, 0.7679, 0.5542], ["Cl", "2i", 0.292, 0.7178, 0.0789], ["Cl", "2i", 0.3321, 0.8028, 0.4033]], "relaxed_in": "r²SCAN+rVV10", "starting_structure": "a measured one from the Crystallography Open Database"}, "values": {"r²SCAN_gap_without_the_coupling_eV": 3.34, "r²SCAN_gap_with_the_coupling_eV": 3.34, "valence_top_at": "zone-boundary point k = (0, 0, 0.5)", "conduction_bottom_at": "zone-boundary point k = (0, 0, 0.5)", "valence_spin_splitting_meV": 0, "valence_spin_splitting_coefficient_α_eV_Å": 0, "conduction_spin_splitting_meV": 0, "conduction_spin_splitting_coefficient_α_eV_Å": 0}, "ground_state": {"method": "r²SCAN+rVV10", "program": "dft", "energy_above_hull_meV_per_atom": 299, "magnetic_order": "none"}, "notes_on_the_results": {"notes": ["Without the coupling, neither edge is a threefold level that lies clear of the other bands, so no split-off energy is given.", "The remaining notes are on the crystal's structure and ground state.", "The crystal's relaxation moved far from the starting structure.", "Its volume ends 11% smaller than in the measured structure from which it began. The calculation leaves out thermal and zero-point expansion."]}, "run_times": {"this_property": ["r²SCAN single point, 2 runs (44 atoms): 7 s (24 k-points) and 18 s (90 k-points) on 16 vCPUs (AMD EPYC).", "r²SCAN single point with band energies, 2 runs (44 atoms, 24 k-points): 7 s (bands at 7 k-points) and 21 s (bands at 92 k-points) on 16 vCPUs (AMD EPYC).", "r²SCAN+SOC single point with band energies (44 atoms, 24 k-points, with a search for the band edges over many further k-points): 22 s on 16 vCPUs (AMD EPYC).", "Together these used 20 vCPU-minutes."]}}